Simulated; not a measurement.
{"formula": "Hf2ZrFe4Si4", "space_group": "Immm", "property": "Bader charges", "method": {"name": "r²SCAN, with Bader's analysis of the density", "program": "our DFT code", "known_error": "In our tests on over 100 crystals, our DFT code's and VASP's mean charges of an element differed by 0.01 e in the median, and by about 0.3 e at most, in perchlorates, where our DFT code's match a calculation with all the electrons."}, "notes": ["Sites are numbered by element in the order of the structure's list, and are given only where an element's atoms differ by 0.05 e or more.", "A Bader charge is not an oxidation state: in a salt it's usually smaller, and in an alloy it also counts how the atoms share the space.", "Our own script averages the atoms' charges, and gives any maximum of the density on a bond between two like atoms of a non-metal or metalloid to those atoms.", "Electrons between the atoms, as in an electride, count as an atom's unless the density has a maximum there.", "The values leave out spin–orbit coupling.", "The remaining notes are on the crystal's structure and ground state.", "r²SCAN puts the magnetic metals Cr, Fe and Co too low in energy beside many of their compounds, so one that has been made can seem unstable, most of all where that element is among its competing phases.", "r²SCAN can give a metal moments that are too large, or that the real one lacks, and can choose the wrong order."], "caution": "The crystal's structure or ground state is in some doubt; see the notes after the results.", "structure": {"cell": {"a": 3.654, "b": 6.771, "c": 12.94}, "sites": [["Hf", "4i", 0, 0, 0.3767], ["Zr", "2b", 0, 0.5, 0.5], ["Fe", "8l", 0, 0.202, 0.1753], ["Si", "4g", 0, 0.3103, 0], ["Si", "4j", 0.5, 0, 0.2192]], "relaxed_in": "r²SCAN", "starting_structure": "a calculated one from the Open Quantum Materials Database"}, "values": {"mean_charges_e": {"Hf": 1.56, "Zr": 1.6, "Fe": -0.21, "Si": -0.97}, "charges_of_unlike_sites_e": {"Si1": -1.21, "Si2": -0.73}, "mean_basin_volumes_Å3": {"Hf": 12.9, "Zr": 14.4, "Fe": 13.0, "Si": 17.0}}, "ground_state": {"method": "r²SCAN", "program": "our DFT code", "energy_above_hull_meV_per_atom": 27, "magnetic_order": "antiferromagnetic", "kind_of_order_is_decided_in_this_method": false}, "notes_on_the_results": {"notes": ["The remaining notes are on the crystal's structure and ground state.", "The magnetic order is undecided, since the lowest states are too close to rank with confidence.", "Against the structure on which the magnetic orders were first compared, the lowest one's relaxation strains the crystal by up to 2.6%."]}, "run_times": {"this_property": ["Our DFT code, r²SCAN single point with Bader charges (11 atoms, 648 k-points, spin-polarised): 59 s on 16 vCPUs (AMD EPYC)."]}}